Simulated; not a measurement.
{"formula": "HfTiAsP", "space_group": "P-3m1", "property": "orbital make-up of the electronic states", "method": {"name": "r²SCAN, with Löwdin's projections of the states", "program": "our DFT code", "known_error": "In our tests on 61 crystals, our DFT code and VASP agreed within 0.05 eV on a centre and 1 point on a share nine times in ten, but another choice of orbitals often changes a share by 10 to 60% of itself, and typically moves a centre by 0.1 eV, or by 0.3 for an early metal's d and 0.7 for a metal's p."}, "notes": ["Our DFT code projects the states on free atoms' orbitals, made orthogonal by Löwdin's method, and our own script averages over energy, so counts and shares are approximate.", "A shell's centre is the mean energy of the middle 80% of its filled states, over all its element's atoms, and its marks are the means around their 10% and 90% points. Its count includes its share of the bonds, so a formally empty shell has one too.", "Energies are from the Fermi level, and states are counted down to −17 eV. A shell may have gaps between its marks, so its centre is a mean and needn't be a level. Weight in a distant band can pull a mark far out, and the centre too.", "Densities of states are of both spins, and are converged to about 5%, except beside narrow peaks and in dips. Those at the Fermi level are averaged over about 0.1 eV, so beside a steep edge they take in its tail.", "The rest of the states lies in shells that aren't named, such as most elements' outer s, or in no orbital, as between the atoms. Most metals' empty p shells aren't projected on, so their neighbours' counts and shares take in part of that weight.", "These states are calculated without spin–orbit coupling, which would split Hf 5d."], "values": {"filled_shells": {"Hf 5d": {"electrons_per_atom": 3.2, "centre_eV": null, "lower_mark_eV": null, "upper_mark_eV": -0.7}, "Ti 3d": {"electrons_per_atom": 3.0, "centre_eV": -2.54, "lower_mark_eV": -6.5, "upper_mark_eV": -0.4}, "As 4s": {"electrons_per_atom": 1.5, "centre_eV": -11.47, "lower_mark_eV": -12.5, "upper_mark_eV": -9.6}, "As 4p": {"electrons_per_atom": 3.8, "centre_eV": -3.49, "lower_mark_eV": -5.5, "upper_mark_eV": -1.8}, "P 3p": {"electrons_per_atom": 3.8, "centre_eV": -4.35, "lower_mark_eV": -6.1, "upper_mark_eV": -2.8}}, "states_at_the_fermi_level_per_eV_per_atom": 0.29, "mean_states_per_eV_per_atom_in_ranges_from_the_fermi_level": {"−1.5 to 0 eV": 0.36, "−0.3 to 0 eV": 0.27, "0 to 0.3 eV": 0.31, "0 to 1.5 eV": 0.72}, "shares_at_the_fermi_level_percent": {"Ti 3d": 52, "Hf 5d": 36, "As 4p": 4, "P 3p": 3, "the rest": 5}, "states_at_the_fermi_level_per_eV_per_atom_of_its_element": {"Hf 5d": 0.42, "Ti 3d": 0.62, "As 4s": 0.005, "As 4p": 0.048, "P 3p": 0.03}}, "structure": {"cell": {"a": 3.641, "c": 12.203}, "sites": [["Hf", "2d", "1/3", "2/3", 0.1185], ["Ti", "2d", "1/3", "2/3", 0.3949], ["As", "2d", "1/3", "2/3", 0.7383], ["P", "1a", 0, 0, 0], ["P", "1b", 0, 0, 0.5]], "relaxed_in": "r²SCAN", "starting_structure": "a calculated one from the Open Quantum Materials Database"}, "ground_state": {"method": "r²SCAN", "program": "our DFT code", "energy_above_hull_meV_per_atom": 9, "magnetic_order": "none"}, "notes_on_the_results": {"notes": ["Part of Hf 5d lies far down, among the s bands, which pull its lower mark down to −9.5 eV, and can pull its centre too, which comes out at −3.61 eV, so neither is given as a value.", "Within 1.5 eV of the Fermi level the density of states, per eV and atom and averaged over about 0.1 eV, is highest (1.21) at +1.15 eV. Within 1.5 eV of the Fermi level it is lowest (0.23) at −1.40 eV."]}, "run_times": {"this_property": ["Our DFT code, r²SCAN single point with density of states (8 atoms, 363 k-points, 2,646-point k-mesh for the density of states): 23 s on 16 vCPUs (Intel Xeon)."]}}